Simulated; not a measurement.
{"formula": "CuSCN", "space_group": "Pbca", "property": "the gap and the moments in a hybrid functional", "method": {"name": "a hybrid functional, starting from the crystal as relaxed in r²SCAN", "program": "dft", "settings": {"hybrid": "B3LYP"}, "run_in": "B3LYP", "as_run": ["The DFT code calculated the crystal as relaxed in r²SCAN, with no atom moved, in B3LYP, which has 20% exact exchange at every range, with parameters fitted to molecules."], "in_general": "Bands and any moments are made self-consistent in the hybrid from the ground state's magnetic order, with atoms held and without spin–orbit coupling. The less a crystal screens, the more exact exchange it needs. In our tests against 125 nonmagnetic solids' measured gaps, HSE06 was mostly nearer where PBE0 gave under 5 eV, which averaged 0.5 too wide. PBE0 was nearer above. Beyond 6.5 eV both fell short. The DFT code gives the levels and the moments, and our own scripts find the band edges among them."}, "notes": ["The DFT code calculated the crystal as relaxed in r²SCAN, with no atom moved, in B3LYP, which has 20% exact exchange at every range, with parameters fitted to molecules."], "values": {"band_gap_by_B3LYP_in_eV": 4.02}, "structure": {"cell": {"a": 6.581, "b": 10.969, "c": 7.146}, "sites": [["Cu", "8c", 0.1411, 0.1858, 0.1534], ["C", "8c", 0.1379, 0.5755, 0.7956], ["N", "8c", 0.1186, 0.0221, 0.2336], ["S", "8c", 0.1698, 0.7149, 0.8814]], "relaxed_in": "r²SCAN", "starting_structure": "a calculated one from the Materials Project"}, "notes_on_the_results": {"notes": ["Band gap (B3LYP): 4.02 eV, indirect, from Γ to a point near k = (0, 0.5, 0.41). The least direct gap is 4.08 eV, at Γ. r²SCAN's own gap is 2.59 eV, and its least direct gap is 2.69 eV. Here k is in the reciprocal axes of the conventional cell."]}, "run_times": {"this_calculation": ["B3LYP single point with band energies (32 atoms, 24 k-points, bands at 5 k-points): 66 s on 32 vCPUs (Intel Xeon)."]}}